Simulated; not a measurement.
{"formula": "K2PoBr6", "space_group": "P2_1/c", "property": "relaxed structure and formation energy", "method": {"name": "r²SCAN+rVV10", "program": "our DFT code", "known_error": "On compounds with a large volume per atom in our tests, it missed measured formation enthalpies by 0.06 eV per atom and volumes by 1.7% on average."}, "notes": ["A learned potential took the relaxation's first steps, and DFT finished it. No distortion of lower symmetry was looked for, except any that an order of spins or orbitals brings, so the crystal may be unstable against one.", "The values with spin–orbit coupling rest on a further run, with no atom moved. All the others leave it out. In our tests on six compounds, our DFT code and VASP differed by 0.01 eV per atom on average in the coupling's effect on the formation energy.", "The hull is built from a list of measured and predicted phases of these elements, in the same method. Most of those were relaxed by a learned potential and then loosely by DFT, which in a few left the potential's cell as it was.", "Without spin–orbit coupling, which lowers free atoms of Tl, Pb, Bi and Po, the cohesive energy is too high.", "The density takes Po's mass number as 209.", "A label such as Br1 counts that element's sites, in the structure's order.", "Nearly all the compounds of Po from which the hull is built are copies of like elements' compounds, so a missing competing phase is likelier than usual.", "Polonium has no stable isotope, so this crystal is radioactive.", "Without spin–orbit coupling, the gap in r²SCAN+rVV10 of a compound of Pb, Bi or Po can be far wider than the real one, as it is in PbTe and Bi₂Te₃.", "With spin–orbit coupling a gap in r²SCAN+rVV10 is usually too narrow, so it needn't be nearer the real one than the gap without."], "values": {"formation_energy_eV_per_atom": -1.234, "energy_above_hull_meV_per_atom": 0, "cohesive_energy_eV_per_atom": 2.7, "band_gap_eV": 2.95, "gap_is_direct": false, "least_direct_gap_eV": 3.16, "density_g_per_cm3": 4.17, "volume_Å3_per_atom": 33.89, "magnetic_order": "none", "formation_energy_with_spin_orbit_eV_per_atom": -1.181, "band_gap_with_spin_orbit_eV": 1.99, "least_direct_gap_with_spin_orbit_eV": 1.99, "dimensions_of_bonding": 3, "is_polar": false, "nearest_neighbours_Å": {"Po–Br": 2.77, "K–Br": 3.29}, "neighbours": {"K": "8 Br at 3.29 to 3.61 Å [1 more Br at 4.21 Å]", "Po": "6 Br (2 at 2.77 and 4 at 2.78 Å) [PoBr₆ octahedron]", "Br1": "1 Po at 2.77 Å and 2 K at 3.30 and 3.32 Å", "Br2": "1 Po at 2.78 Å and 3 K (1 at 3.36, 1 at 3.50 and 1 at 3.61 Å)", "Br3": "1 Po at 2.78 Å and 3 K (1 at 3.29, 1 at 3.46 and 1 at 3.59 Å)"}, "lowest_mixture_of_other_formulas": [{"formula": "PoBr4", "space_group": "Pnnm", "share_of_atoms": 0.556, "formation_energy_eV_per_atom": -0.515, "structure_is_by_analogy": true}, {"formula": "KBr", "space_group": "Fm-3m", "share_of_atoms": 0.444, "formation_energy_eV_per_atom": -1.979, "structure_is_from": "the Materials Project"}], "energy_above_that_mixture_meV_per_atom": -68}, "structure": {"cell": {"a": 7.376, "b": 7.845, "c": 12.779, "beta": 124.43}, "sites": [["K", "4e", 0.2774, 0.0817, 0.7513], ["Po", "2a", 0, 0, 0], ["Br", "4e", 0.1683, 0.0111, 0.256], ["Br", "4e", 0.2316, 0.7008, 0.0395], ["Br", "4e", 0.3533, 0.1939, 0.0457]], "relaxed_in": "r²SCAN+rVV10", "before_relaxation": {"source": "a guess, made by putting other elements into another crystal's structure, with its cell estimated from like compounds, by learned potentials and a fit to DFT's volumes", "space_group": "P2_1/c", "cell": {"a": 7.45, "b": 8.152, "c": 12.615, "beta": 124.04}, "sites": [["K", "4e", 0.2753, 0.0838, 0.7491], ["Po", "2a", 0, 0, 0], ["Br", "4e", 0.1688, 0.0166, 0.2581], ["Br", "4e", 0.2288, 0.7119, 0.041], ["Br", "4e", 0.3497, 0.183, 0.0447]]}}, "notes_on_the_results": {"notes": ["The formation energy is relative to bcc K, simple cubic Po and solid Br₂.", "Another structure of this formula, one built by analogy with a form of Rb₂TeBr₆, in space group I4/m, lies 13 meV per atom above the crystal.", "The relaxed crystal is itself among the listed phases, one built by analogy with a form of K₂CeBr₆.", "No moments survive from a start with parallel spins.", "The band gap is indirect, from Γ to the zone-boundary point k = (0.5, 0, 0). The least direct gap lies at the zone-boundary point k = (0.5, 0, 0). Here k is in the reciprocal axes of the conventional cell."]}, "run_times": {"relaxation_and_ground_state": ["The learned potential PET-MAD, first guess at the structure, which DFT may not use (18 atoms): 10 s on 4 vCPUs (AMD EPYC).", "Our DFT code, r²SCAN+rVV10 single point, 2 runs (18 atoms): 15 s (72 k-points) and 48 s (18 k-points, spin-polarised) on 16 vCPUs (Intel Xeon).", "Our DFT code, r²SCAN+rVV10 single point (18 atoms, 12 k-points): 37 s on 4 vCPUs (Intel Xeon).", "Our DFT code, r²SCAN+rVV10 relaxation (18 atoms, 18 k-points, 13 steps): 3.2 min on 16 vCPUs (Intel Xeon).", "Our DFT code, r²SCAN+rVV10 single point with band energies, 3 runs (18 atoms, 18 k-points): from 8 s (bands at 21 k-points) to 29 s (bands at 54 k-points) on 16 vCPUs, summing to 55 s.", "Our DFT code, r²SCAN+rVV10+SOC single point with band energies, 2 runs (18 atoms, 12 k-points): 58 s (bands at 13 k-points) and 15 min (with a search for the band edges over many further k-points) on 16 vCPUs.", "Together these used 5.6 vCPU-hours."]}}